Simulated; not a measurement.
{"kind": "the pinning of a ferroelectric domain wall by a point defect", "material": "Hf₀.₅Zr₀.₅O₂ (ordered, in planes that alternate along c)", "phase": "the polar orthorhombic phase (Pca2₁), with its long axis a, its polar and spacer layers of oxygen stacked along b, and its polar axis c. Its non-polar parent is taken as the cubic fluorite", "condition": "on its own relaxed lattice", "wall": "180° wall on (110), with the tetragonal pattern reversed and the polar layers in register", "domains": "B is A under the operation (a,b,−c) about a cation's site of the cubic fluorite. The tetragonal pattern is the oxygen columns' alternating shift along a.", "route": "As the wall moves, the threefold oxygens pass through the cations' plane, into the next tetrahedron along c.", "defect": "Hf in place of Zr, neutral", "site": "at (0.5, 0, 0.5) of the non-polar parent's cell", "method": "Plane-wave PAW DFT at 0 K, with no applied field and no zero-point energy, in our DFT code, whose builds are named with the runs below. The main method is r²SCAN+rVV10, on whose forces the structures were relaxed. The periodic cell has 216 sites and two walls, and is 33 Å long. Its vectors are held at the clean cell's, midway through a step. The defect repeats every 8.9 Å along the wall, one to 74 Å², and every energy is for that area. One wall was put at 4 places, 3.6 Å apart. At each, the defect began on its own site, wherever the switching had carried that, and its diffusion wasn't searched. Deep in a domain the defect lies 10.0 Å or more from either wall. Each time DFT relaxed it, the learned potential PET-MAD then relaxed 11 shaken copies, and DFT tried the lowest other forms that it found, and those from the wall's other places, if any. PET-MAD also relaxed up to 10 starts each time with one nearby oxygen moved by about 1 Å. DFT tried up to three low forms from those, and any like forms from the other places, short of a hop, which lowered none of the structures. A wall's stated distance leaves out any slide or lean of under a fifth of a step. At its lowest place, the host's moves and any empty site count from a clean cell whose wall lies only about there, which can shift them by 0.1 Å or more. A climbing elastic band joins each place to the next. It began on the clean wall's path, and on another too where PET-MAD found a lower one from other orders of the moving rows. The values in r²SCAN, PBEsol, LDA and HSE06 are single points on the main method's structures, stretched to each one's own lattice, which tend to agree better than separate relaxations would. Our DFT code's energies are on a shifted 2×2×1 k-mesh, at a cutoff of 540 eV (510 in HSE06). Its search for lower electronic states was on for each of those points, which were closed shells, without spin.", "numerical_checks": "For 55 cases in AlN, GaN and ZnO, a cell of 1.5 or 2 times the area, with longer columns, changed 54 bindings by 0.012 eV on average (7% of their mean size, and 0.15 eV at most, though some under 0.04 eV rose by half or more), and one by 0.22 eV, or 46% (GaN's N vacancy with a charge of +3, which took another form in the wider cell). But the barrier through the defect, less the clean wall's, fell in 46 of the 47 that have one, on average by about 100% of its mean size, and in nine enough to change its sign. For three defects in PbTiO₃, at 2.25 times the area, those two changes were 27% and 87%. For six at HfO₂'s Pbca wall, at twice the area, they were 7% and 104%, and for a charged vacancy the second changed sign. At another of HfO₂'s (010) walls three bindings fell by 8 to 38%, most for a charged vacancy that had held the wall partway through a step. So barriers, and such bindings, hold only for the cell that is named. Other walls of fluorites, and the niobates, hadn't been compared so. In 16 cases VASP's bindings on the same structures differed by 4% on average. Three times as many shaken copies changed none of 15 defects in AlN, HfO₂ and PbTiO₃ by over 1 meV, but shakes can miss a lower form altogether. Only fluorites can have had such starts, and the method says if they did. ", "series": ["The 180° wall on (110), with the tetragonal pattern reversed and the polar layers in register, moving so that the threefold oxygens pass through the cations' plane, into the next tetrahedron along c, in Hf₀.₅Zr₀.₅O₂ (ordered, in planes that alternate along c), on its own relaxed lattice, with a defect at (0.5, 0, 0.5) of the non-polar parent's cell, in a supercell of 216 sites, changing the defect", "The 180° wall on (110), with the tetragonal pattern reversed and the polar layers in register, moving so that the threefold oxygens pass through the cations' plane, into the next tetrahedron along c, with Hf in place of a cation, neutral, at (0.5, 0, 0.5) of the non-polar parent's cell, in a supercell of 216 sites, changing the crystal"], "lab_check": "No measured wall energy, barrier or binding energy was found for HfO₂ or ZrO₂, so these values are unchecked. Of the first twelve 180° walls calculated in Hf₀.₅Zr₀.₅O₂, the main method's lowest is the one that is locally Pbca, which is the one that has been imaged (PMC8814215). That is a weak test, since earlier calculations agree. A preprint's line scans find more La at two of HfO₂'s walls than in the domains (arXiv:2603.15041), and our mark, set beforehand, was that La paired with a vacancy binds by over 0.05 eV at more than half of the walls. It does so at four of the six that were calculated, one of them by only 0.07 eV, and the other two give no binding, since the vacancy hops. That too is weak, as it tests only a sign, and our rule for telling a hop was settled after those runs.", "doubts": ["Some of these results are doubtful; see the notes after them."], "frame": "The wall lies in the xy plane, with the domain A above it and B below, and a step moves it upwards, so that B grows. From the non-polar parent, A's cations are shifted against its anions towards +x, and B's towards −x, and at a 90° wall both towards +z as well. A row is a line of atoms along x.", "meanings": "The binding energy is how far the lowest of the wall's places lies below the defect deep in the domain that it prefers. It's about zero or negative for a defect that repels the wall. The highest climb is the largest rise from any place to a later one as the wall passes, where steps beyond those calculated are taken to have the clean barrier.", "binding_energy_eV": {"r²SCAN+rVV10": 0.007, "r²SCAN": 0.007, "PBEsol": 0.006, "LDA": 0.006, "HSE06": 0.006}, "energy_deep_in_B_less_that_deep_in_A_eV": {"r²SCAN+rVV10": 0.0, "r²SCAN": 0.0, "PBEsol": 0.0, "LDA": 0.0, "HSE06": -0.001}, "clean_wall's_barrier_eV": {"r²SCAN+rVV10": 0.245, "r²SCAN": 0.262, "PBEsol": 0.256, "LDA": 0.257, "HSE06": 0.283}, "barrier_of_the_step_through_the_defect_upwards_and_downwards_eV": {"r²SCAN+rVV10": [0.213, 0.248], "r²SCAN": [0.23, 0.263], "PBEsol": [0.226, 0.255], "LDA": [0.224, 0.256], "HSE06": [0.257, 0.283]}, "highest_climb_to_pass_the_defect_upwards_and_downwards_eV": {"r²SCAN+rVV10": [0.263, 0.27], "r²SCAN": [0.281, 0.288], "PBEsol": [0.27, 0.276], "LDA": [0.269, 0.275], "HSE06": [0.301, 0.308]}, "agreement": "Every method puts the defect's binding energy to the wall within 0.02 of zero. Every method puts the barrier of the step through the defect, as the mean of its two directions, less the clean wall's within 0.02 of zero. The methods agree on the sign of the highest climb to pass the defect, in the harder direction, less the clean wall's barrier, and span 31% of the largest value.", "as_the_wall_passes": {"states": ["defect deep in A", "wall 4.6 Å below the defect", "top of band 1", "wall 0.9 Å below the defect", "top of band 2", "wall 2.7 Å above the defect", "top of band 3", "wall 6.3 Å above the defect", "defect deep in B"], "energies_eV": {"r²SCAN+rVV10": [0.0, 0.004, 0.263, 0.029, 0.241, -0.007, 0.24, -0.005, 0.0], "r²SCAN": [0.0, 0.004, 0.281, 0.026, 0.256, -0.007, 0.257, -0.005, 0.0], "PBEsol": [0.0, 0.003, 0.27, 0.023, 0.249, -0.006, 0.251, -0.004, 0.0], "LDA": [0.0, 0.003, 0.269, 0.026, 0.25, -0.006, 0.252, -0.005, 0.0], "HSE06": [0.0, 0.003, 0.301, 0.018, 0.276, -0.007, 0.279, -0.004, -0.001]}}, "in_r²SCAN+rVV10": {"clean_wall_energy_mJ_per_m2": 163, "single_domain": {"lattice_Å": {"a": 5.251, "b": 5.039, "c": 5.063}, "change_of_polarisation_as_the_wall_passes_by_Berry_phases_µC_per_cm2": 134.4}, "deep_in_A": {"Hf in place of Zr": {"distances_to_the_nearest_counter_ions_Å": [2.03, 2.12, 2.14, 2.14, 2.15, 2.23, 2.23, 3.26], "Bader_charge": 2.73}, "furthest_move_of_a_host_atom": "O, by 0.02 Å"}, "deep_in_B": {"Hf in place of Zr": {"distances_to_the_nearest_counter_ions_Å": [2.03, 2.12, 2.14, 2.14, 2.15, 2.23, 2.23, 3.26], "Bader_charge": 2.73}, "furthest_move_of_a_host_atom": "O, by 0.02 Å"}, "at_the_lowest_of_the_wall's_places": {"Hf in place of Zr": {"distances_to_the_nearest_counter_ions_Å": [2.04, 2.1, 2.11, 2.18, 2.19, 2.19, 2.2, 3.24], "Bader_charge": 2.73}, "furthest_move_of_a_host_atom": "O, by 0.02 Å"}}, "from_the_last_filled_level_to_the_first_empty_one_on_the_k-mesh_deep_in_A_deep_in_B_and_at_the_lowest_place_eV": {"r²SCAN+rVV10": [4.6, 4.6, 4.61], "HSE06": [5.72, 5.72, 5.72], "with_the_walls_and_no_defect": {"r²SCAN+rVV10": 4.6, "HSE06": 5.71}}, "structure_in_r²SCAN+rVV10": {"about": "The atoms within 3.9 Å of the defect at the lowest of the wall's places, in Å from it.", "atoms": ["Hf 0.000 0.000 0.000", "O -0.610 1.821 -0.696", "O -1.262 0.430 1.622", "O -0.670 -0.604 -1.908", "O 1.245 -1.782 0.108", "O 1.884 0.333 -1.055", "O 1.279 0.479 1.714", "O -1.294 -1.758 0.302", "O 0.379 -1.604 2.794", "O -3.168 0.331 -1.061", "Hf 2.433 -1.325 1.905", "Hf -2.512 -1.638 -1.572", "Hf 2.546 -1.639 -1.573", "O 1.982 2.784 0.212", "Zr -0.011 0.321 3.471", "Zr 0.023 -3.501 -0.150", "Hf -2.628 -1.324 1.904", "O -0.456 3.140 1.708", "Hf -2.492 2.130 -1.703", "Hf 2.563 2.130 -1.707", "Zr 0.024 -0.010 -3.747", "Zr 0.024 3.773 -0.150", "Hf -2.425 2.153 2.031"]}, "notes_on_the_results": {"doubts": ["The clean barrier in this cell is 20% above that of the same wall in its narrowest cell, for equal areas."]}, "run_times": ["r²SCAN+rVV10 relaxation of the unit cell in our DFT code, with starts or steps proposed by the learned potential PET-MAD, and its Berry phases (12 atoms): 55 s on 8 vCPUs (AMD EPYC).", "r²SCAN+rVV10 relaxations and elastic bands of a clean wall in our DFT code, with starts or steps proposed by the learned potential PET-MAD and a rough term for long-range fields (108 atoms): 1,569 s on 16 vCPUs (AMD EPYC).", "r²SCAN+rVV10 single points in our DFT code, with a search for lower electronic states, 3 runs (108 to 216 atoms): 423 to 4,399 s each on 16 vCPUs (AMD EPYC, Intel Xeon).", "r²SCAN+rVV10 relaxations and elastic bands of the clean wall in the defect's cell, in our DFT code, with starts or steps proposed by the learned potential PET-MAD (216 atoms): 3,221 s on 32 vCPUs (AMD EPYC).", "r²SCAN+rVV10 relaxations of the defect with the wall at one place, in our DFT code, with starts or steps proposed by the learned potential PET-MAD, 6 runs (216 atoms): 222 to 830 s each on 16 vCPUs (AMD EPYC, Intel Xeon).", "r²SCAN+rVV10 relaxations in our DFT code, where the defect's forms at the wall's places differed, from each other's: 8 s on 16 vCPUs (AMD EPYC).", "a search by the learned potential PET-MAD for forms of the defect with one anion moved far, and r²SCAN+rVV10 relaxations in our DFT code of any low ones, 6 runs: 75 to 241 s each on 16 vCPUs (AMD EPYC, Intel Xeon).", "r²SCAN+rVV10 elastic bands of one step of the wall, in our DFT code, with starts or steps proposed by the learned potential PET-MAD, 3 runs (216 atoms): 2,357 to 5,054 s each on 16 vCPUs (AMD EPYC, Intel Xeon).", "r²SCAN relaxation of the unit cell in our DFT code, with starts or steps proposed by the learned potential PET-MAD, and its Berry phases (12 atoms): 61 s on 8 vCPUs (AMD EPYC).", "r²SCAN single points in our DFT code, with a search for lower electronic states, 2 runs (216 atoms): 948 to 6,804 s each on 16 vCPUs (AMD EPYC, Intel Xeon).", "PBEsol relaxation of the unit cell in our DFT code, with starts or steps proposed by the learned potential PET-MAD, and its Berry phases (12 atoms): 62 s on 8 vCPUs (AMD EPYC).", "PBEsol single points in our DFT code, with a search for lower electronic states, 2 runs (216 atoms): 573 to 627 s each on 16 vCPUs (AMD EPYC).", "LDA relaxation of the unit cell in our DFT code, with starts or steps proposed by the learned potential PET-MAD, and its Berry phases (12 atoms): 55 s on 8 vCPUs (AMD EPYC).", "LDA single points in our DFT code, with a search for lower electronic states, 2 runs (216 atoms): 319 to 455 s each on 16 vCPUs (AMD EPYC, Intel Xeon).", "HSE06 relaxation of the unit cell in our DFT code, with starts or steps proposed by the learned potential PET-MAD (12 atoms): 60 s on 8 vCPUs (AMD EPYC).", "HSE06 single points in our DFT code, with a search for lower electronic states (216 atoms): 140 s on one H100.", "HSE06 single points in our DFT code, with a search for lower electronic states (216 atoms): 16,690 s on 32 vCPUs (AMD EPYC 9755)."]}